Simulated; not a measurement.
{"material": "amorphous Al₂O₃ on monolayer WS₂", "family": "amorphous insulators on monolayer channels", "design": {"channel": "WS2", "host": "Al", "guest": null, "share": 0.3, "nitrogen": 0}, "what": "band alignment of amorphous Al₂O₃ and monolayer WS₂, as the mean of 9 stacks", "method": "A stack is periodic, with one perfect trigonal prismatic sheet of 12 formula units between the two faces of a film of the insulator. The film was melted and quenched alone by the learned potential PET-MAD, with every mass set to 25 u, and four hydrogens on each face, which extra anions balance (two H₂O in an oxide). Restraints kept it within 21 Å, the anions apart, and each hydrogen on an anion near its face. That potential, with D3's dispersion, laid the sheet on the film and set the stack's height. Then r²SCAN+rVV10 relaxed its atoms for up to about eight steps at Γ, and r²SCAN at one other k-point lined up the sheet and the film's middle by the potentials at their atoms. The insulator's edges are medians over 6 cells of the glass alone, which PET-MAD quenched and r²SCAN relaxed. They are from PBE0 with 1/ε∞ of exact exchange, in one snapshot of PET-MAD's zero-point and 300 K vibrations. The sheet is cut from the 2H crystal, as r²SCAN+rVV10 relaxes that. Its edges are the free sheet's in HSE06, each moved as spin–orbit coupling moves r²SCAN's. The code is our DFT code, but for the crystal, the spin–orbit shifts and the glass's ε∞, which are VASP's. VASP is version 6.6.1, in our patched build r9 for the channel, and our patched build r10 for the permittivity. Stacks and cells of the glass are tested by their structures, with limits of our own, and those that fail are left out of the means. A stack fails if its film flew apart in the melt, if its film is polarised, if it holds a molecule of N₂, or if it partly crystallised. A cell of the glass fails for either of the last two reasons, and also counts as partly crystallised if neighbouring cations' bond-order vectors q₆ overlap by over 0.5 on average. One with a bond between two anions is also run in r²SCAN on 2×2×2 k-points, and fails unless it has a gap of at least 0.5 eV there. Any that fail several tests are counted under only one. The method's own check against measurements was made without these tests. A film counts as polarised if its ions' formal charges, such as −2 for O, add up to a dipole of over 15 e Å, or if its potential varies by over 1 eV with depth. That potential is r²SCAN's at the atoms, less the bulk glass's, averaged over each of six layers 3 Å deep, and without the part that the two surfaces share in the median of this design's films. PET-MAD gives forces in two ways, as the gradient of its energy and by a quicker direct prediction, which needn't agree with it. The glass alone was quenched with the gradient. The stacks, and the glasses in the method's own check against measurements, were quenched with the direct forces. The optical permittivity is from r²SCAN in VASP.", "check_against_measurements": {"summary": "This method failed its check, against 20 barriers for holes by photoemission on MoS₂ and WS₂ of one or more layers. A change of insulator was 1.31 eV off (root mean square), where 0.5 was allowed and predicting no change gives 1.28. The values were 1.0 eV off, and the worst, one each of TiO₂ and ZnO, 2.5 eV. Three changes of channel on silica were 0.95 eV off, against 0.57. Six conduction edges by internal photoemission were from 0.4 eV too low to 1.4 eV too high. These figures are from before hydrogen was tethered to the anions in the melt. The channel's gap, which the barrier for electrons subtracts, is unchecked, as are the density, the permittivity and the bonds.", "properties": {}}, "caveats": ["A stack has a gap if r²SCAN gives it over 0.3 eV at its one k-point. The others are averaged in, and the mean is unsound if they are the majority.", "By our own rule, a cell is partly crystallised if its cations' strongest Bragg peak is over half a perfect crystal's. Glassy ones have 0.15 to 0.4 of it, and some lie between.", "The hybrid's gaps of these glasses can miss those of real films by about 2 eV either way. Silica's is 9.9 eV against a measured 8.9 (Afanas'ev and Stesmans, 2000).", "The quick quench leaves defects in some films, such as molecules of water, or silicon with under four anions."], "caution": "Some of these results are doubtful; see the notes after them.", "against_photoemission": "In this design's mean, the barrier for holes is 0.40 eV above one group's measured value.", "percent_of_stacks_with_a_gap": 100.0, "channel_gap_ev": 2.09, "values": {"electron_barrier_ev": 1.738, "hole_barrier_ev": 3.19, "insulator_gap_ev": 7.017, "density_g_cm3": 3.015, "optical_permittivity": 2.713}, "standard_errors_of_sampling": {"electron_barrier_ev": 0.128, "hole_barrier_ev": 0.15, "insulator_gap_ev": 0.082, "density_g_cm3": 0.067, "optical_permittivity": 0.039}, "standard_deviation_between_stacks_ev": 0.381, "with_the_glass_edges_from": {"r2scan": {"electron_barrier_ev": 0.944, "hole_barrier_ev": 1.29}, "hse06": {"electron_barrier_ev": 1.154, "hole_barrier_ev": 2.146}, "dielectric_dependent_pbe0_at_rest": {"electron_barrier_ev": 1.885, "hole_barrier_ev": 3.38}}, "tests_of_the_structures": {"stacks": {"calculated": 16, "passed": 9, "polarised": 7}, "cells_of_the_glass": {"calculated": 6, "passed": 6}}, "estimate_for_four_sheets": {"how": "No such stack was calculated. Four free sheets' edges are placed by the potentials at their outermost sheet's atoms, in the monolayer's line-up. They are from a 6×6 k-mesh, which can widen the gap by about 0.1 eV.", "electron_barrier_ev": 1.773, "hole_barrier_ev": 3.571, "channel_gap_ev": 1.674}, "definitions": "The barrier for holes is the channel's valence edge less the insulator's, and that for electrons is the insulator's conduction edge less the channel's. By our own rule, the glass's valence edge passes over one filled level for every 20 anions, which in oxides usually puts it 0.2 to 0.7 eV under the highest, and with nitrogen can put it further. Its conduction edge passes over up to as many empty levels that are spread over fewer than ten atoms.", "notes_on_the_results": {"caveats": ["The barriers rest on the dipoles of the film's faces, which the potential and the assumed amount of hydrogen set, and the standard errors leave that out. The potential feels no long-range field, and nothing keeps a film unpolarised. So a stack's barriers are for the film's middle, between faces whose own can differ by up to 1 eV in the stacks that count. An insulator that is grown on a sheet may meet it quite differently, and its screening of the sheet's gap isn't included."]}, "run_times": ["r²SCAN and HSE06 on the channel in our DFT code, 2 runs (3 to 12 atoms): 22 to 28 s each on 16 vCPUs (AMD EPYC, Intel Xeon).", "melt and quench of the film with PET-MAD, 16 runs (147 atoms): 1,291 to 2,036 s each on 4 vCPUs (AMD EPYC, Intel Xeon).", "relaxation of the sheet on the film with PET-MAD and D3, 16 runs (183 atoms): 324 to 704 s each on 4 vCPUs (AMD EPYC, Intel Xeon).", "r²SCAN+rVV10 relaxation of the stack in our DFT code, 16 runs (183 atoms): 49 to 103 s each on 16 vCPUs (AMD EPYC, Intel Xeon).", "melt, quench and vibrations of the glass with PET-MAD, on its energy's gradient, 6 runs (125 atoms): 4,815 to 4,886 s each on 4 vCPUs (AMD EPYC).", "r²SCAN relaxation of the glass in our DFT code, 6 runs (125 atoms): 53 to 286 s each on 16 vCPUs (AMD EPYC).", "levels of the glass in our DFT code, once with HSE06 and twice with dielectric-dependent PBE0, 6 runs (125 atoms): 140 to 307 s each on 16 vCPUs (AMD EPYC, Intel Xeon)."]}